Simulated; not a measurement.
{"formula": "BaSrAu", "space_group": "Pbca", "property": "electric field gradients and quadrupole couplings", "method": {"name": "r²SCAN", "program": "dft", "known_error": "These runs use's own PAW data, which differ from the ground state's."}, "notes": ["The gradients are for atoms at rest. Vzz is the tensor's principal value of largest size. A coupling is the size of eQVzz/h, for the isotope's tabulated quadrupole moment Q (Stone, IAEA, INDC(NDS)-0833, 2021).", "Spin–orbit coupling is left out, which can move the gradients at and beside Au. In our tests it moved some heavy elements' by next to nothing, and Bi's in Bi₂Se₃ by over half."], "caution": "Some of these results are doubtful; see the notes after them.", "values": {"sites": {"Ba": {"Vzz_1e21_V_per_m2": 4.68, "asymmetry": 0.23, "isotope": "137Ba", "quadrupole_coupling_size_MHz": 26.7, "highest_NQR_line_MHz": 13.5}, "Sr": {"Vzz_1e21_V_per_m2": 4.8, "asymmetry": 0.25, "isotope": "87Sr", "quadrupole_coupling_size_MHz": 35.4, "highest_NQR_line_MHz": 5.87}, "Au": {"Vzz_1e21_V_per_m2": -8.0, "asymmetry": 0.52, "Vzz_axis": "at 84° to its shortest bond (to Sr)", "isotope": "197Au", "quadrupole_coupling_size_MHz": 106, "highest_NQR_line_MHz": 55.3}}}, "structure": {"cell": {"a": 7.812, "b": 15.36, "c": 8.12}, "sites": [["Ba", "8c", 0.0084, 0.0322, 0.2351], ["Sr", "8c", 0.1579, 0.7112, 0.8774], ["Au", "8c", 0.2173, 0.1132, 0.5521]], "relaxed_in": "r²SCAN", "starting_structure": "a guess, made by putting other elements into another crystal's structure, and relaxing or resizing it with learned potentials"}, "ground_state": {"method": "r²SCAN", "program": "dft", "energy_above_hull_meV_per_atom": 11, "magnetic_order": "none"}, "notes_on_the_results": {"notes": ["By Löwdin's projections in the DFT code, Au's d orbitals hold 9.69 electrons, and dxy + dx²−y² − (dxz + dyz)/2 − dz² is −0.01, with z along the axis of Vzz. These counts move charge from anions to cations, so they compare only between sites with like neighbours, and to about 0.03 electron. A positive imbalance makes Vzz more positive, but uneven p orbitals, which aren't counted, often outweigh it.", "The gradient at Au is less sure than the known error says. Those of linear gold(I) were 11 to 38% too small, and those of square-planar gold(III) up to 1.9 mm/s off, most of all where the measured one is near zero.", "At Ba and Sr, a coarser mesh of k-points may change the gradient by up to a quarter, or by 0.04 × 10²¹ V/m² where it is small.", "The remaining notes are on the crystal's structure and ground state.", "Learned potentials relaxed some other structures of this formula and put them higher, and DFT didn't calculate them, so one may still be lower."]}, "run_times": {"this_property": ["r²SCAN single point with electric field gradients (24 atoms, 192 k-points): 43 s on 16 vCPUs (Intel Xeon).", "r²SCAN single point with electric field gradients on a coarser k-mesh as a check (24 atoms, 100 k-points): 3.0 min on 4 vCPUs (Intel Xeon).", "r²SCAN single point (24 atoms, 100 k-points): 34 s on 16 vCPUs (AMD EPYC).", "Together these used 33 vCPU-minutes."]}}